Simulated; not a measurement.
{"property": "capture of carriers at a defect's level", "host": "4H-SiC", "formula": "SiC", "space_group": "P6_3mc", "defect": "As on a site of Si next to a vacancy of Si", "symbol": "As_Si–v_Si", "level": "(-2/-3)", "lies_on": "the hexagonal site of Si and the quasi-cubic site of Si", "series": ["Capture at the levels of As_Si–v_Si in 4H-SiC", "Capture at the (-2/-3) level of As_Si in 4H-SiC, alone and with a neighbouring defect", "Capture at the (-2/-3) level of v_Si in 4H-SiC, alone and with a neighbouring defect"], "method": "Every value is calculated by DFT, and not measured, in our plane-wave PAW DFT code. Each is under its method's name: the screened hybrid HSE06; DD-r²SCAN, which is r²SCAN with a share of 1/ε∞ = 0.151 of unscreened exact exchange; the middle-range hybrid HISS; or plain r²SCAN, whose gap is too narrow. The cell has 160 sites, on r²SCAN's lattice, with a shifted 2×2×2 k-mesh and smooth cutoffs centred on 390 eV (HSE06, DD-r²SCAN, HISS and r²SCAN). Each charge's start came from a search of many sites, shapes and spins in r²SCAN and HSE06, on an earlier build. HSE06 relaxed those starts. To find two states that a downhill path joins, one charge's structure is then given the other charge and relaxed. Each method relaxed both states at those spins, and followed each along the line through the minima, with closed shells kept unpolarised. Lower electronic states were searched for at both minima's structures, and not at the other points. The points take a looser SCF tolerance than the default, which moved a test's energy by under 0.2 meV. Where the carrier leaves its orbital on the defect, the difference of the two curves is extended as a straight line. Levels have Kumagai and Oba's correction (Phys. Rev. B 89, 195205), and count from that method's own band edges. The ions beyond the cell are added, as a second vibration that a point charge displaces, to the relaxation energies, Huang–Rhys factors, light, barriers and cross-sections. Cross-sections follow Alkauskas, Yan and Van de Walle (Phys. Rev. B 90, 075202), on each method's anharmonic curves. All take HSE06's electron–phonon coupling with the bands within 26 meV of the edge, uncorrected for the cell's charge, and a point charge's Sommerfeld factor at HSE06's harmonic mean mass. That analysis is by our own code. There is no spin–orbit coupling, dispersion term, vibrational entropy or narrowing of the gap by vibrations.", "lab_check": {"result": "This kind missed most of the marks that were set before it was compared with measurements. Only its levels passed. The figures are HSE06's, mostly for Si, Ge and GaN, and no gate oxide or silicon nitride was checked.", "levels": "Passed in HSE06 and DD-r²SCAN, and missed in the other two. 55 of 57 were found, and missed by 0.13 eV on average (10% of the gap), and by up to 0.67. DD-r²SCAN's missed by 0.13, HISS's by 0.18 and r²SCAN's by 0.28. Differences within a host missed by 0.14 eV, which is 90% of their mean size, though those over 0.2 eV had the right sign in 93% of pairs. The only three in oxides (Ga₂O₃ and ZnO) were all about 0.4 eV too shallow (34 to 71% of their depth). HSE06's gaps of GaN and AlN are 8% too narrow, and the other hybrids' 5 to 16% too wide. Oxides' gaps may be further off.", "relaxation_energies": "Missed. 20 were too large by 0.17 eV on average (53% of the measured mean), as an offset and not a factor, and the other hybrids' were larger still. In GaN about 0.07 eV of that comes from how the measured ones are defined. Changes within a host were good to 28%, and those over 0.1 eV had the right sign in 96% of pairs. Ten phonon energies were 37% too low, largely as they leave out the ions beyond the cell.", "light": "Missed. All 16 energies were too low, by 0.45 eV on average (17%; DD-r²SCAN's missed by 12% and HISS's by 11%) and by up to 1.3 in ZnO, though changes over 0.2 eV within a host all had the right sign. Ten widths in GaN were within 11% on average, but their order was unreliable.", "cross_sections": "Missed badly. 30 of 44 got a value. The 16 that release under three times their relaxation energy were off by a median factor of 10, and by up to 10⁵. The other 14 were off by a median factor of about 6,000, and by up to 10¹⁰ or more, nearly all too low, as were all 7 at attractive centres.", "barriers": "Missed. The cross-sections' own had a value for only 11, which missed by 0.02 eV on average, or as much as their size. Of the 16 classical barriers on the curves, 8 were under 0.1 eV, and the rest were 0.12 to 2.3 eV. So a high barrier or a small cross-section here doesn't show that the real capture is slow."}, "known_error": "A random sample, of 69 levels of 25 defects, was repeated in HSE06 in a cell about twice as large, at one k-point. In gaps over 2 eV the levels moved by 0.3% of the gap on average, the relaxation energies by 1.5% of their mean and the barriers by 5% of theirs. In narrower gaps those were 1.3%, 7% and 27%, the last mostly in a few cases. Cross-sections typically moved under twofold, but at worst by over 10⁵ (in Ge). By the later, fuller set of those repeats, about one in nine distances between the minima, and one in seven Huang–Rhys factors, moved by 10% or more. Searching 26 crossings in all coordinates changed their barriers by about 20% of their mean, and lowered 5 by over 0.1 eV. In a small cell, VASP's HSE06 repeated 172 sums of the two relaxation energies to 0.3% of their mean in the wider gaps, and to 0.5% in the narrower. In one more it ended in another electronic state, and was 55% higher. A barrier that rests on an extended curve is rough. Searching 61 defects again, with three times the random moves, found a lower state at 7 of their 183 stable charges (4%).", "definitions": "Q is the mass-weighted distance along the straight line from the higher charge's minimum (x = 0) to the lower's (x = 1). A charge's relaxation energy is its energy at the other's structure above its own minimum. Its phonon energy is from the cell's curvature along Q about that minimum, and its Huang–Rhys factor counts the phonons in its relaxation. A barrier on the curves is the least classical energy at which the two states meet, with the carrier at its band's edge. Tunnelling or a crossing off the line can make a real activation energy far lower, and a repulsive centre's field adds to it. Marcus's is (released − λ)²/4λ, for the mean relaxation energy λ, where the two are within twofold. A capture is inverted if it releases more than the final charge's relaxation energy. Light's energies are vertical ones, between the level and that band's edge. They're given where they lie in the gap and both charges keep the carrier on the defect, and don't show that it glows. A width is at half height, for a Gaussian. It takes one vibration along the line for all those in the cell, and so is narrower than they would give wherever soft and stiff ones both take part. A cross-section is for direct capture by many phonons alone, into one final structure, and is the coefficient over √(3kT/m), with the density-of-states mass. It leaves out capture through excited or hydrogen-like states, other vibrations, Auger capture and light, so a real one can be far larger. The carrier is taken to be in its band, though many oxides trap holes by themselves. A host's atom between the sites, with an empty site beside it, has sometimes just swung aside by about 1 Å, with its bonds whole. A small v is a vacancy.", "notes_with_values_in_HSE06_unless_they_name_another_method": ["Some of these results are doubtful; see the notes after them."], "band_gap_eV": {"HSE06": 3.14, "DD-r²SCAN": 3.5, "HISS": 3.68, "r²SCAN": 2.61}, "level_above_valence_band_eV": {"HSE06": 2.71, "DD-r²SCAN": 2.9, "HISS": 3.1, "r²SCAN": 2.37}, "distance_between_the_minima_u½Å": {"HSE06": 0.73, "DD-r²SCAN": 0.75, "HISS": 0.78, "r²SCAN": 0.67}, "longest_move_of_an_atom_Å": {"HSE06": 0.07, "DD-r²SCAN": 0.07, "HISS": 0.07, "r²SCAN": 0.06}, "part_of_each_relaxation_energy_from_ions_beyond_the_cell_eV": 0.09, "states": [{"charge": -2, "net_spin_μB": 1, "structure_in_HSE06": "One As lies on a 4-fold site of Si, with 4 C at 1.81 to 1.95 Å. A 4-fold site of Si is empty, 3.04 Å from the As.", "relaxation_energy_eV": {"HSE06": 0.37, "DD-r²SCAN": 0.4, "HISS": 0.46, "r²SCAN": 0.27}, "phonon_energy_meV": {"HSE06": 67, "DD-r²SCAN": 68, "HISS": 71, "r²SCAN": 64}, "Huang_Rhys_factor": {"HSE06": 4.9, "DD-r²SCAN": 5.3, "HISS": 6.0, "r²SCAN": 3.6}}, {"charge": -3, "net_spin_μB": 0, "structure_in_HSE06": "One As lies on a 4-fold site of Si, with 4 C at 1.81 to 1.95 Å. A 4-fold site of Si is empty, 3.03 Å from the As.", "relaxation_energy_eV": {"HSE06": 0.41, "DD-r²SCAN": 0.43, "HISS": 0.48, "r²SCAN": 0.35}, "phonon_energy_meV": {"HSE06": 72, "DD-r²SCAN": 73, "HISS": 75, "r²SCAN": 72}, "Huang_Rhys_factor": {"HSE06": 5.1, "DD-r²SCAN": 5.4, "HISS": 5.9, "r²SCAN": 4.4}}], "electron_capture": {"reaction": "As_Si–v_Si(-2) + e⁻ → As_Si–v_Si(-3)", "centre": "repulsive", "energy_released_eV": {"HSE06": 0.43, "DD-r²SCAN": 0.6, "HISS": 0.58, "r²SCAN": 0.23}, "barrier_on_the_curves_eV": {"HSE06": 0.0, "DD-r²SCAN": 0.02, "HISS": 0.01, "r²SCAN": 0.01}, "Marcus's_barrier_eV": {"HSE06": 0.0, "DD-r²SCAN": 0.02, "HISS": 0.01, "r²SCAN": 0.01}, "emitted_light_eV": {"DD-r²SCAN": 0.17, "HISS": 0.1}, "absorbed_light_that_frees_the_carrier_eV": {"HSE06": 0.79, "DD-r²SCAN": 1.0, "HISS": 1.04, "r²SCAN": 0.51}, "doubts_on_the_cross_section": "The coupling was taken at a minimum beyond the stretch over which the curves follow one orbital, so it may be another orbital's.", "direct_multiphonon_cross_section_at_300_K_cm²": {"HSE06": 2.7e-20, "DD-r²SCAN": 2.4e-20, "HISS": 2.8e-20, "r²SCAN": 1.6e-20}, "its_range_among_the_hybrids_in_decades": 0.1, "in_HSE06": {"coupling_eV_per_u½Å": 0.0093, "coupling_taken_at": "As_Si–v_Si(-3)", "Sommerfeld_factor_at_300_K": 0.00034, "coefficient_at_300_K_cm³_per_s": 5.4e-13, "cross_section_cm²": {"150 K": 2.5e-21, "450 K": 7.7e-20}, "its_activation_energy_near_300_K_eV": 0.07}}, "hole_capture": {"reaction": "As_Si–v_Si(-3) + h⁺ → As_Si–v_Si(-2)", "centre": "attractive", "energy_released_eV": {"HSE06": 2.71, "DD-r²SCAN": 2.9, "HISS": 3.1, "r²SCAN": 2.37}, "barrier_rests_on_an_extended_curve_in": "HSE06, DD-r²SCAN, HISS and r²SCAN", "barrier_on_the_curves_eV": {"HSE06": "over 2.5", "DD-r²SCAN": "over 2.5", "HISS": "over 2.5", "r²SCAN": "over 2.5"}, "Marcus's_barrier_eV": {"HSE06": "over 2.5", "DD-r²SCAN": "over 2.5", "HISS": "over 2.5", "r²SCAN": "over 2.5"}, "emitted_light_eV": {"HSE06": 2.35, "DD-r²SCAN": 2.5, "HISS": 2.64, "r²SCAN": 2.1}, "its_width_at_0_K_eV": {"DD-r²SCAN": 0.4, "HISS": 0.45, "r²SCAN": 0.3}, "absorbed_light_that_frees_the_carrier_eV": {"HSE06": 3.12, "DD-r²SCAN": 3.33, "HISS": 3.58}, "doubts_on_the_cross_section": "In HSE06 the capture releases over three times its relaxation energy, where one vibration gives far too little, and other routes usually take over. An attractive centre often captures much faster through its hydrogen-like states.", "direct_multiphonon_cross_section_at_300_K_cm²": {"HSE06": "under 1e-24", "DD-r²SCAN": "under 1e-24", "HISS": "under 1e-24", "r²SCAN": "under 1e-24"}, "in_HSE06": {"coupling_eV_per_u½Å": 0.02, "coupling_taken_at": "As_Si–v_Si(-2)", "Sommerfeld_factor_at_300_K": 40.0}}, "agreement_between_methods": {"the_level_lies": {"in the gap's upper half": "HSE06, DD-r²SCAN, HISS and r²SCAN"}, "the_lower_barrier_on_the_curves_is": {"the electron's": "HSE06, DD-r²SCAN, HISS and r²SCAN"}, "the_electron's_capture_is": {"inverted": "HSE06, DD-r²SCAN and HISS", "not inverted": "r²SCAN"}, "the_hole's_capture_is": {"inverted": "HSE06, DD-r²SCAN, HISS and r²SCAN"}, "range_of_λ_among_the_hybrids_as_percent_of_its_mean": 20}, "atoms_in_HSE06": {"orbital_that_takes_the_carrier": "By Löwdin's projections at x = 0.5 and one k-point, which can make like atoms differ, it has 58% on C7 (mostly p) and 6% on C6 (mostly p), and 5% on the half of the atoms that is furthest from the defect.", "bonds_and_near_distances_that_change_most_Å_from_-2_to_-3": ["Si3–C7 1.835 → 1.767", "C7–Si1 1.832 → 1.773", "Si2–C7 1.832 → 1.774", "C7–C5 3.371 → 3.405", "Si3–C4 1.891 → 1.923", "C1–C5 3.337 → 3.369", "C5–C6 3.373 → 3.403", "Si1–C9 1.881 → 1.908", "Si2–C8 1.882 → 1.908"], "shortest_distances_between_a_vacancy's_neighbours_Å": ["C–C 3.34 → 3.37 (3.08 in the perfect crystal)", "C–C 3.37 → 3.40 (3.08 in the perfect crystal)", "C–C 3.37 → 3.41 (3.08 in the perfect crystal)", "C–C 3.39 → 3.40 (3.08 in the perfect crystal)", "C–C 3.39 → 3.41 (3.08 in the perfect crystal)", "C–C 3.40 → 3.41 (3.08 in the perfect crystal)"], "columns": "atom | place at x = 0, in Å from the defect's middle | move to x = 1, in Å | moments at x = 0 and 1, in μB | Bader charges likewise", "nearest_atoms": ["As1 | 0.77 0.45 -1.23 | -0.01 -0.01 0.00 | 0.00 0.00 | 1.49 1.48", "C1 | 0.91 0.54 0.58 | 0.02 0.00 0.00 | 0.02 0.00 | -2.19 -2.20", "C2 | 2.33 -0.47 -1.95 | 0.00 0.00 0.00 | 0.00 0.00 | -2.42 -2.43", "C3 | 0.76 2.25 -1.95 | 0.00 0.00 0.00 | 0.00 0.00 | -2.42 -2.43", "C4 | -0.80 -0.47 -1.94 | -0.01 0.00 0.00 | 0.01 0.00 | -2.39 -2.39", "C5 | -0.78 -0.44 3.28 | 0.01 -0.01 0.03 | 0.03 0.00 | -2.75 -2.77", "C6 | -0.78 -2.40 0.53 | 0.01 -0.01 0.00 | 0.04 0.00 | -2.76 -2.79", "C7 | -2.48 0.54 0.53 | 0.01 0.00 -0.01 | 0.55 0.00 | -2.28 -2.79", "Si1 | -2.29 2.21 1.25 | -0.03 -0.05 -0.04 | 0.05 0.00 | 2.88 2.88", "Si2 | -3.84 -0.47 1.24 | 0.04 0.04 -0.04 | 0.05 0.00 | 2.88 2.88", "Si3 | -2.33 0.44 -1.29 | -0.02 0.01 0.06 | 0.06 0.00 | 2.86 2.86", "C8 | -3.85 -0.45 3.12 | 0.00 0.00 -0.01 | 0.00 0.00 | -2.87 -2.87", "C9 | -2.31 2.22 3.13 | 0.00 0.00 -0.01 | 0.00 0.00 | -2.87 -2.87"]}, "curves_in_HSE06": {"columns": "x | Q in u½Å | the cell's energy in eV above its own minimum, of As_Si–v_Si(-2) | of As_Si–v_Si(-3). Brackets mark a point that the curve leaves out, as one charge's electrons are changing their state there or before it, and a dash one that wasn't obtained.", "points": ["-3.12 | -2.29 | 2.585 | 4.491", "-2.26 | -1.65 | 1.388 | 2.975", "-1.46 | -1.07 | 0.592 | 1.775", "-0.70 | -0.51 | 0.138 | 0.882", "0.00 | 0.00 | 0.000 | 0.318", "0.25 | 0.18 | 0.018 | 0.181", "0.50 | 0.37 | 0.072 | 0.082", "0.75 | 0.55 | 0.161 | 0.021", "1.00 | 0.73 | (0.278) | 0.000", "1.65 | 1.21 | (0.512) | 0.147", "2.31 | 1.69 | (1.035) | 0.612", "2.95 | 2.17 | – | 1.413", "3.61 | 2.65 | – | 2.615"]}, "host_crystal": {"primitive_cell_Å": ["3.0779 0.0000 0.0000", "-1.5390 2.6655 0.0000", "0.0000 0.0000 10.0772"], "supercell_matrix": [[0, 4, 0], [2, -1, -1], [-5, -2, 0]], "nearest_image_Å": 12.3, "means_over_directions_in_r²SCAN": {"optical_permittivity": 6.64, "static_permittivity": 10.0, "mean_longitudinal_optical_phonon_meV": 121}, "masses_of_one_band_and_valley_in_HSE06": {"electron": {"density_of_states": 0.35, "harmonic_mean": 0.34}, "hole": {"density_of_states": 1.6, "harmonic_mean": 0.68}}}, "notes_on_the_results": {"notes_with_values_in_HSE06_unless_they_name_another_method": ["This As_Si–v_Si(-2) lies 0.02 eV above the lowest that was found at that charge, which lies on the quasi-cubic site of Si and the quasi-cubic site of Si. The level between the two charges' lowest states, which needs a change of site, is at 2.74 eV from the valence band's edge.", "When the lowest As_Si–v_Si(-2) was given an electron, it relaxed to a state 0.12 eV above the lowest As_Si–v_Si(-3), which lies on the hexagonal site of Si and the quasi-cubic site of Si.", "In HSE06 the carrier changes its orbital on the defect between the minima. The curves keep to one orbital, so barriers beyond that change are less sure."]}, "run_times": ["HSE06 relaxation and search for lower electronic states in our DFT code, 4 runs (159 atoms): 22 to 42 s each on one H100.", "HSE06 in our DFT code: both charges' relaxations, the points of both curves, and the searches for lower electronic states (159 atoms): 188 s on one H100.", "HSE06 relaxation of the perfect supercell, and band edges in the primitive cell, in our DFT code (160 atoms): 12 s on one H200.", "HSE06 electron–phonon couplings with the band edges in our DFT code (159 atoms): 101 s on one H100.", "DD-r²SCAN in our DFT code: both charges' relaxations, the points of both curves, and the searches for lower electronic states (159 atoms): 196 s on one H100.", "DD-r²SCAN relaxation of the perfect supercell, and band edges in the primitive cell, in our DFT code (160 atoms): 15 s on one H100.", "HISS in our DFT code: both charges' relaxations, the points of both curves, and the searches for lower electronic states (159 atoms): 247 s on one H100.", "HISS relaxation of the perfect supercell, and band edges in the primitive cell, in our DFT code (160 atoms): 33 s on one H200.", "r²SCAN in our DFT code: both charges' relaxations, the points of both curves, and the searches for lower electronic states (159 atoms): 808 s on 32 vCPUs (Intel Xeon 6975P-C).", "r²SCAN relaxation of the perfect supercell, and band edges in the primitive cell, in our DFT code (160 atoms): 17 s on 32 vCPUs (AMD EPYC)."]}